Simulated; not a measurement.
{"reaction": "W(NEt2)6 → W(NEt2)5 + NEt2", "what": "Loss of NEt2 from hexakis(diethylamido)tungsten as a radical, in the gas", "ligands": {"NEt2": "diethylamido"}, "about": "Each species is calculated as one uncharged molecule in vacuum, in its lowest form found, whatever its form in a real solid, liquid or vapour. Molecules are chosen to fill series, and some have never been made.", "series": ["Loss of X from WX6 as a radical, in the gas", "Loss of NEt2 from W(NEt2)Z5 as a radical, in the gas"], "method": {"program": "The DFT code, in Gaussian basis sets, with all electrons and scalar relativity (X2C).", "structures": "Shapes, conformers and spins were searched with the learned potential OrbMol-v2. The lowest few of each spin were then relaxed in PBE0-D3(BJ), which also gave the harmonic vibrations. That used x2c-TZVPPall on C and H, and the energies' basis on other atoms.", "energies": "Single points on those structures, each with a search for lower electronic states, in x2c-TZVPPall (quadruple zeta from K on) with added diffuse functions, and with no counterpoise correction. Open shells are unrestricted, and so is a singlet where that lowers it. Each species has the spin that is lowest in ωB97M-V, which is the main method. ωB97M(2) is a double hybrid. Its second-order term can fail badly for a partly filled d shell, above all in the first row.", "thermal_terms": "An ideal gas at 1 bar, of rigid rotors with PBE0-D3(BJ)'s unscaled harmonic vibrations. The entropy of modes under about 100 cm⁻¹ is damped by Grimme's formula. Only one conformer counts, so entropies and free energies of floppy molecules are rough. All the methods share these terms, and the spin–orbit shift.", "charges_and_bond_orders": "Intrinsic charges and spin populations come from the DFT code's own form of intrinsic atomic orbitals, and bond orders are Wiberg–Mayer indices in similar orbitals.", "spin_orbit_coupling": "Its shift is that of self-consistent two-component PBE0, in a triple-zeta basis with spin–orbit core potentials on heavy atoms. A light degenerate radical has its first-order lowering instead, and a free F, Cl or Br atom has its hydride's shift plus that lowering (an atom's from the DFT code's built-in PBE atom)."}, "check_against_measurements": "This reaction counts as unchecked, as the check had too few cases like it. On 30 measured transition metals' bond enthalpies (nearly all to F, Cl or methyl, and none of them to Zr or Hf), ωB97M-V is off by a mean of 18 kJ/mol (4.8%), and passes the marks that were set beforehand.", "check_of_the_search": "Of 139 random reactions that were searched again, with 2.5 times the effort and other random starts, 0 of 263 species and 2 of 32 saddles came out over 4 kJ/mol lower. The largest fall in a barrier was 41 kJ/mol (13%). The reaction enthalpies moved by a mean of 0.1 kJ/mol (0.04%). That leaves out 1 whose repeat hadn't ended.", "products_less_reactants": {"enthalpy_at_298_K_kJ_per_mol": {"ωB97M-V": 155.9, "PBE0-D3(BJ)": 160.4, "r²SCAN-D4": 179.2, "ωB97M(2)": 201.7}, "agreement": "The 4 values agree on its sign. They span 46 kJ/mol, or 29% of ωB97M-V's.", "its_parts_kJ_per_mol": {"ωB97M-V electronic energy": 175.9, "spin–orbit shift": -2.0, "PBE0-D3(BJ) zero-point energy": -22.7, "heating to 298 K": 4.7}, "PBE0-D3(BJ)_entropy_at_298_K_J_per_mol_K": 257, "ωB97M-V_Gibbs_energy_at_1_bar_kJ_per_mol": {"298 K": 79, "500 K": 28, "700 K": -21}, "D3(BJ)_dispersion's_part_of_PBE0's_value_kJ_per_mol": 52.6}, "the_broken_bond_in_PBE0-D3(BJ)": {"ligand": "NEt2", "distances_Å": {"W–N": 2.047}, "bond_order": 0.85, "relaxed_force_constant_N_per_m": 245, "ligand's_intrinsic_charge_e": -0.27, "ligand's_Bader_charge_e": -0.46, "electronic_energy_to_part_the_unrelaxed_fragments_kJ_per_mol": 319, "their_relaxation_afterwards_kJ_per_mol": {"the rest": -118, "the ligand": -20}}, "ceilings_on_the_rate": {"method": "A rough ceiling, as no path was searched: the equilibrium constant, times the rate at which the two products would rejoin if every collision of hard spheres 5 Å across did so, and at most kT/h. A barrier to rejoining, a change of spin or the need to line up makes the real rate lower, perhaps by powers of ten. It's the forward rate alone, in the high-pressure limit, so a small molecule at a reactor's pressure can be far slower, and a surface far faster. The rates aren't checked against measurements, and an error of 10 kJ/mol changes one 8-fold at 300 °C. The methods share their entropies, whose error can be tenfold too, and isn't in the spread.", "200 °C": {"log10_of_the_rate_per_s": {"ωB97M-V": 5.8, "PBE0-D3(BJ)": 5.3, "r²SCAN-D4": 3.2, "ωB97M(2)": 0.7}, "spread_across_methods_in_powers_of_ten": 5.1, "in_ωB97M-V": {"set_by": "the products' parting", "ΔH_kJ_per_mol": 155, "log10_of_the_prefactor_of_exp(−ΔH/RT)_per_s": 22.9}}, "300 °C": {"log10_of_the_rate_per_s": {"ωB97M-V": 8.7, "PBE0-D3(BJ)": 8.3, "r²SCAN-D4": 6.6, "ωB97M(2)": 4.5}, "spread_across_methods_in_powers_of_ten": 4.2, "in_ωB97M-V": {"set_by": "the products' parting", "ΔH_kJ_per_mol": 153, "log10_of_the_prefactor_of_exp(−ΔH/RT)_per_s": 22.7}}, "400 °C": {"log10_of_the_rate_per_s": {"ωB97M-V": 10.7, "PBE0-D3(BJ)": 10.4, "r²SCAN-D4": 8.9, "ωB97M(2)": 7.2}, "spread_across_methods_in_powers_of_ten": 3.6, "in_ωB97M-V": {"set_by": "the products' parting", "ΔH_kJ_per_mol": 152, "log10_of_the_prefactor_of_exp(−ΔH/RT)_per_s": 22.5}}}, "species": [{"species": "W(NEt2)6", "name": "hexakis(diethylamido)tungsten", "formula": "C24H60N6W", "spin": "singlet", "starts_relaxed": {"by the learned potential": 80, "by DFT, until clearly higher": 2}, "in_PBE0-D3(BJ)": {"bonds_to_the_centre": [{"ligand": "NEt2", "count": 4, "distances_Å": {"W–N": 2.047}, "bond_order": 0.85, "relaxed_force_constant_N_per_m": 245, "ligand's_intrinsic_charge_e": -0.27}, {"ligand": "NEt2", "count": 2, "distances_Å": {"W–N": 2.031}, "bond_order": 0.88, "relaxed_force_constant_N_per_m": 269, "ligand's_intrinsic_charge_e": -0.26}], "angles_degrees": {"N–W–N": [90, 180]}, "centre's_charge_e": {"intrinsic": 1.62, "Bader": 2.73}, "dipole_moment_D": 0.0, "highest_filled_level_eV": -5.31, "orbital_gap_eV": 4.18, "zero_point_energy_kJ_per_mol": 2210.5, "entropy_at_298_K_J_per_mol_K": 964, "strongest_harmonic_infrared_bands_[cm⁻¹,km/mol]": [[892, 416], [1044, 504], [1379, 264], [2997, 398], [3055, 447]], "atoms_Å": "W 0.000 0.000 0.000; C 0.712 -4.000 1.414; C 0.220 -3.095 0.289; N -0.463 -1.872 0.687; C -1.522 -2.167 1.642; C -2.509 -3.262 1.251; H 1.269 -4.834 0.981; H -0.099 -4.422 2.008; H 1.382 -3.478 2.097; H -0.440 -3.694 -0.356; H 1.070 -2.819 -0.325; H -1.078 -2.448 2.609; H -2.076 -1.254 1.820; H -3.288 -3.327 2.014; H -2.999 -3.053 0.300; H -2.046 -4.246 1.172; C -1.701 0.803 -3.798; C -0.497 0.246 -3.050; N -0.782 -0.472 -1.814; C -1.704 -1.574 -2.055; C -1.273 -2.598 -3.097; H -2.375 0.023 -4.157; H -2.276 1.490 -3.175; H -1.351 1.359 -4.670; H 0.173 1.061 -2.801; H 0.057 -0.406 -3.738; H -1.858 -2.078 -1.107; H -2.685 -1.180 -2.354; H -2.019 -3.393 -3.145; H -0.317 -3.055 -2.837; H -1.186 -2.173 -4.098; C -0.245 4.282 -0.330; C -0.510 2.920 -0.962; N 0.463 1.872 -0.687; C 1.813 2.342 -0.969; C 2.041 2.981 -2.336; H 0.659 4.760 -0.708; H -0.153 4.220 0.755; H -1.084 4.946 -0.550; H -1.480 2.571 -0.629; H -0.595 3.068 -2.049; H 2.489 1.502 -0.867; H 2.116 3.074 -0.206; H 3.102 3.215 -2.445; H 1.768 2.311 -3.152; H 1.485 3.908 -2.472; C 2.435 2.167 2.707; C 1.010 1.831 2.287; N 0.782 0.472 1.814; C 1.191 -0.502 2.817; C 0.538 -0.372 4.187; H 2.772 1.585 3.567; H 3.141 2.010 1.891; H 2.484 3.221 2.989; H 0.348 2.045 3.136; H 0.709 2.504 1.492; H 0.976 -1.486 2.416; H 2.279 -0.459 2.955; H 0.788 0.564 4.689; H -0.548 -0.444 4.121; H 0.886 -1.186 4.826; C -4.166 -0.131 0.078; C -3.009 0.809 -0.236; N -1.831 0.678 0.613; C -2.161 1.106 1.968; C -2.468 2.587 2.144; H -4.587 0.033 1.071; H -4.969 0.032 -0.645; H -3.858 -1.172 0.008; H -2.700 0.654 -1.264; H -3.392 1.837 -0.187; H -3.027 0.540 2.337; H -1.333 0.840 2.615; H -2.659 2.792 3.200; H -1.627 3.203 1.829; H -3.350 2.906 1.587; C 3.672 -1.859 0.654; C 3.071 -0.556 0.144; N 1.831 -0.678 -0.613; C 2.098 -1.358 -1.875; C 2.959 -0.596 -2.875; H 4.570 -1.639 1.235; H 2.975 -2.388 1.302; H 3.966 -2.534 -0.151; H 3.833 -0.055 -0.468; H 2.887 0.099 0.988; H 1.147 -1.592 -2.339; H 2.587 -2.323 -1.682; H 2.506 0.358 -3.137; H 3.967 -0.404 -2.506; H 3.056 -1.186 -3.789"}}, {"species": "W(NEt2)5", "name": "pentakis(diethylamido)tungsten", "formula": "C20H50N5W", "spin": "doublet", "⟨S²⟩_in_ωB97M-V": 0.756, "starts_relaxed": {"by the learned potential": 104, "by DFT, until clearly higher": 1}, "in_PBE0-D3(BJ)": {"bonds_to_the_centre": [{"ligand": "NEt2", "count": 2, "distances_Å": {"W–N": 2.035}, "bond_order": 0.87, "relaxed_force_constant_N_per_m": 265, "ligand's_intrinsic_charge_e": -0.33}, {"ligand": "NEt2", "count": 1, "distances_Å": {"W–N": 1.956}, "bond_order": 1.05, "relaxed_force_constant_N_per_m": 329, "ligand's_intrinsic_charge_e": -0.21}, {"ligand": "NEt2", "count": 2, "distances_Å": {"W–N": 2.021}, "bond_order": 0.85, "relaxed_force_constant_N_per_m": 260, "ligand's_intrinsic_charge_e": -0.32}], "angles_degrees": {"N–W–N": [87, 88, 89, 91, 96, 104, 105, 151, 169]}, "centre's_charge_e": {"intrinsic": 1.47, "Bader": 2.44}, "centre's_intrinsic_spin_population": 0.92, "dipole_moment_D": 0.37, "highest_filled_level_eV": -4.1, "orbital_gap_eV": 3.21, "zero_point_energy_kJ_per_mol": 1835.3, "entropy_at_298_K_J_per_mol_K": 884, "strongest_harmonic_infrared_bands_[cm⁻¹,km/mol]": [[1042, 278], [2958, 199], [2992, 212], [3047, 275], [3127, 179]], "atoms_Å": "W 0.000 0.000 0.000; C -2.634 -2.050 -2.497; C -1.178 -1.614 -2.407; N -0.626 -1.621 -1.060; C -0.593 -2.993 -0.558; C 0.182 -3.979 -1.423; H -2.774 -3.094 -2.211; H -2.997 -1.945 -3.522; H -3.264 -1.437 -1.849; H -1.072 -0.615 -2.809; H -0.578 -2.266 -3.054; H -1.612 -3.380 -0.416; H -0.130 -2.975 0.420; H -0.323 -4.223 -2.358; H 1.173 -3.590 -1.667; H 0.313 -4.913 -0.872; C -2.168 3.251 1.349; C -0.745 2.870 0.960; N -0.366 1.506 1.309; C -0.126 1.455 2.748; C 1.284 1.874 3.135; H -2.319 3.237 2.429; H -2.890 2.565 0.905; H -2.398 4.261 1.001; H -0.054 3.569 1.452; H -0.603 3.016 -0.106; H -0.841 2.106 3.264; H -0.306 0.453 3.122; H 1.529 2.868 2.754; H 2.009 1.170 2.731; H 1.395 1.897 4.222; C 3.810 1.640 0.245; C 2.581 1.434 -0.627; N 1.905 0.167 -0.407; C 2.699 -1.010 -0.710; C 2.920 -1.216 -2.201; H 3.565 1.528 1.301; H 4.203 2.647 0.092; H 4.609 0.939 0.003; H 2.881 1.552 -1.678; H 1.863 2.228 -0.421; H 2.182 -1.880 -0.309; H 3.668 -0.965 -0.197; H 1.960 -1.313 -2.711; H 3.499 -2.125 -2.380; H 3.466 -0.385 -2.651; C -2.235 -1.229 1.927; C -0.873 -1.724 2.373; N 0.248 -1.189 1.616; C 1.499 -1.527 2.273; C 1.860 -3.009 2.288; H -2.323 -0.147 2.032; H -3.015 -1.695 2.533; H -2.428 -1.489 0.883; H -0.738 -1.487 3.441; H -0.877 -2.822 2.329; H 2.301 -0.968 1.793; H 1.459 -1.177 3.317; H 2.820 -3.149 2.791; H 1.121 -3.608 2.821; H 1.952 -3.409 1.276; C -2.761 1.441 -2.925; C -2.045 1.525 -1.582; N -0.635 1.150 -1.529; C 0.123 1.644 -2.664; C 0.244 3.160 -2.744; H -3.814 1.684 -2.771; H -2.714 0.451 -3.375; H -2.366 2.160 -3.644; H -2.581 0.900 -0.857; H -2.177 2.555 -1.226; H 1.114 1.199 -2.630; H -0.327 1.286 -3.600; H 0.805 3.447 -3.637; H 0.766 3.563 -1.875; H -0.733 3.644 -2.800"}}, {"species": "NEt2", "name": "diethylaminyl radical", "formula": "C4H10N", "smiles": "CC[N]CC", "spin": "doublet", "⟨S²⟩_in_ωB97M-V": 0.754}], "run_times": ["search over shapes, conformers and spins, with the learned potential OrbMol-v2, 3 runs (15 to 91 atoms): 29 to 5,287 s each on 4 vCPUs (AMD EPYC).", "PBE0-D3(BJ) relaxations and vibrations, in the DFT code, 2 runs (76 to 91 atoms): 172 to 196 s each on one H200.", "single points in four functionals, with PBE0's charges and bond orders, in the DFT code, 2 runs (76 to 91 atoms): 88 to 98 s each on one H200.", "PBE0-D3(BJ) relaxations and vibrations, in the DFT code (15 atoms): 48 s on 4 vCPUs (AMD EPYC).", "single points in four functionals, with PBE0's charges and bond orders, in the DFT code (15 atoms): 64 s on 4 vCPUs (AMD EPYC).", "PBE0 single points without and with spin–orbit coupling, in the DFT code, 2 runs (76 to 91 atoms): 91 to 995 s each on 32 vCPUs (AMD EPYC).", "PBE0 single points without and with spin–orbit coupling, in the DFT code (15 atoms): 57 s on 4 vCPUs (AMD EPYC).", "PBE0-D3(BJ) single points of the two unrelaxed fragments, in the DFT code (76 atoms): 63 s on 32 vCPUs (AMD EPYC)."]}